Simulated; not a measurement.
{"formula": "BaBi2SnS6", "space_group": "R3", "property": "Pockels effect", "method": {"name": "r²SCAN perturbation theory for χ⁽²⁾, the Raman tensors and the Born charges, and r²SCAN+rVV10 finite displacements for the vibrations at Γ, in a clamped cell at 0 K and at low optical frequency", "program": "The DFT code, with our own scripts for combining those by Veithen, Gonze and Ghosez's formula", "known_error": "In our tests on three crystals whose gaps in r²SCAN are under 1.5 eV, CdSe's r was 0.9 times the measured one, GaAs's 1.4 times, and CuCl's had the wrong sign."}, "notes": ["r is in Voigt's notation, with x along a and z along c. Symmetry gives the entries that aren't listed, and all change sign in the inverted crystal.", "Each largest value is over all polarisations of the light and directions of the field. The field's sense, which isn't given, is the one that makes r positive, and its parts' signs follow that.", "A field E changes the refractive index n by −n³rE/2.", "If spin–orbit coupling, which this response leaves out, makes the real gap narrower than r²SCAN's is without it, the electrons' response is probably larger, and if it closes or inverts the gap these values don't hold.", "Where a cation has a lone pair, as Pb, Bi and Sn can, r²SCAN can greatly overstate the polar distortion, as it did in PbTiO₃ and Sn₂P₂S₆.", "The tests that give the known error had no compound of Bi.", "The remaining notes are on the crystal's structure and ground state.", "Without spin–orbit coupling, the gap in r²SCAN+rVV10 of a compound of Pb, Bi or Po can be far wider than the real one, as it is in PbTe and Bi₂Te₃.", "With spin–orbit coupling a gap in r²SCAN+rVV10 is usually too narrow, so it needn't be nearer the real one than the gap without."], "values": {"largest_r_pm_per_V": 11.2, "largest_n3r_pm_per_V": 325, "largest_n3r_over_the_permittivity_along_the_field_pm_per_V": 8.21, "of_the_largest_r": {"light_polarised": "at θ = 34° from z and φ = 40° from x", "field": "at θ = 41° from z and φ = 92° from x", "electrons_part_pm_per_V": 2.45, "ions_part_pm_per_V": 8.8, "clamped_permittivity_along_the_field": 41.2, "vibrations_that_give_most": [{"frequency_cm-1": 90, "part_pm_per_V": 4.31, "kinetic_energy": "50% on Bi and 40% on S"}, {"frequency_cm-1": 53, "part_pm_per_V": 2.98, "kinetic_energy": "69% on Bi and 15% on Ba"}]}, "of_the_largest_n3r_over_the_permittivity": {"light_polarised": "at θ = 46° from z and φ = 40° from x", "field": "at θ = 62° from z and φ = 92° from x", "refractive_index": 3.069, "r_pm_per_V": 10.9, "electrons_part_pm_per_V": 2.24, "ions_part_pm_per_V": 8.7, "clamped_permittivity_along_the_field": 38.5, "vibrations_that_give_most": [{"frequency_cm-1": 53, "part_pm_per_V": 4.63, "kinetic_energy": "69% on Bi and 15% on Ba"}, {"frequency_cm-1": 90, "part_pm_per_V": 2.05, "kinetic_energy": "50% on Bi and 40% on S"}]}, "r_pm_per_V": {"r33": 11.2, "r41": -5.02, "r11": -4.72, "r51": 3.93, "r13": 2.54, "r22": -0.69}, "electrons_parts_pm_per_V": {"r33": 2.03, "r41": 0.0, "r11": -0.15, "r51": 2.3, "r13": 2.28, "r22": 1.13}, "ions_parts_pm_per_V": {"r33": 9.14, "r41": -5.02, "r11": -4.57, "r51": 1.63, "r13": 0.25, "r22": -1.82}, "refractive_indices_for_light_polarised": {"across c": 3.073, "along c": 3.064}}, "structure": {"cell": {"a": 7.082, "c": 18.831}, "sites": [["Ba", "3a", 0, 0, 0], ["Bi", "3a", 0, 0, 0.2113], ["Bi", "3a", 0, 0, 0.7272], ["Sn", "3a", 0, 0, 0.5274], ["S", "9b", 0.0311, 0.3449, 0.1231], ["S", "9b", 0.0894, 0.7219, 0.2843]], "relaxed_in": "r²SCAN+rVV10", "starting_structure": "a calculated one from the Alexandria database"}, "ground_state": {"method": "r²SCAN+rVV10", "program": "dft", "energy_above_hull_meV_per_atom": 112, "magnetic_order": "none"}, "notes_on_the_results": {"notes": ["The electrons' response keeps r²SCAN's own gap, which is about 1.1 eV on its k-mesh, though a mesh can miss the band edges. The cell is clamped, as above its acoustic resonances, so the part that a piezoelectric strain adds is left out.", "The product n³r is largest for about the same light and field as r."]}, "run_times": {"this_property": ["r²SCAN DFPT Raman tensors and χ⁽²⁾ with their ground state (10 atoms, 4×4×4 k-mesh, 6×6×6 k-mesh for the density and further k-points of its own for the field's response): 5.6 min on 16 vCPUs (Intel Xeon).", "r²SCAN+rVV10 finite-difference Γ-point phonons with their ground state (10 atoms, 4×4×4 k-mesh): 99 s on 16 vCPUs (Intel Xeon).", "r²SCAN DFPT permittivity and Born charges with their ground state (10 atoms, 4×4×4 k-mesh, further k-points of its own for the field's response): 53 s on 16 vCPUs (Intel Xeon).", "Together these used 2.2 vCPU-hours."]}}